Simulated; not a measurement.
{"formula": "La2PdSn4", "space_group": "Amm2", "property": "relaxed structure and formation energy", "method": {"name": "r²SCAN", "program": "dft", "known_error": "On alloys and other crystals with few anions or none in our tests, it missed measured formation enthalpies by 0.05 eV per atom and volumes by 1.5% on average. Its competing phases and elements may have used one too. Put on one zero, their energies agreed within 0.13 meV per atom in nine of ten, but about one magnetic run in fifty ended in another state."}, "notes": ["A learned potential took the relaxation's first steps, and DFT finished it. No distortion of lower symmetry was looked for, except any that an order of spins or orbitals brings, so the crystal may be unstable against one.", "The values with spin–orbit coupling rest on a further run, with no atom moved. All the others leave it out.", "The hull is built from a list of measured and predicted phases of these elements, in the same method. Most of those were relaxed by a learned potential and then loosely by DFT, which in a few left the potential's cell as it was.", "In our tests the cohesive energies of 22 transition metals missed by 0.4 eV per atom on average, and a compound carries its elements' errors in proportion.", "The states at the Fermi level are averaged over about 0.1 eV.", "A label such as La1 counts that element's sites, in the structure's order.", "The formation energy is relative to double hcp La, fcc Pd (ferromagnetic in r²SCAN, unlike the real metal; the moments lower that metal by about 10 meV per Pd atom) and grey Sn.", "r²SCAN puts grey tin, the reference for Sn, about 0.1 eV per atom too far below white tin, the metal (against the real difference in Mehl et al., arXiv:2010.07168). So a metal's formation energy can be about 0.1 eV too high for each Sn atom, as our fit to measured intermetallics also finds, with a wide scatter. That changes its energy above the hull only where elemental Sn is a competing phase."], "structure": {"cell": {"a": 4.543, "b": 4.562, "c": 18.534}, "sites": [["La", "2a", 0, 0, 0], ["La", "2b", 0.5, 0, 0.2133], ["Pd", "2a", 0, 0, 0.7908], ["Sn", "2a", 0, 0, 0.3678], ["Sn", "2a", 0, 0, 0.6498], ["Sn", "2b", 0.5, 0, 0.5529], ["Sn", "2b", 0.5, 0, 0.8668]], "relaxed_in": "r²SCAN", "before_relaxation": {"source": "a calculated one, made by putting other elements into a structure from the Materials Project or the Crystallography Open Database and relaxing it with the learned potential PET-OMat", "space_group": "Amm2", "cell": {"a": 4.553, "b": 4.583, "c": 18.515}, "sites": [["La", "2a", 0, 0, 0], ["La", "2b", 0.5, 0, 0.2098], ["Pd", "2a", 0, 0, 0.7874], ["Sn", "2a", 0, 0, 0.3663], ["Sn", "2a", 0, 0, 0.6457], ["Sn", "2b", 0.5, 0, 0.5457], ["Sn", "2b", 0.5, 0, 0.866]]}}, "values": {"formation_energy_eV_per_atom": -0.799, "energy_above_hull_meV_per_atom": 7, "cohesive_energy_eV_per_atom": 4.37, "band_gap_eV": 0.0, "states_at_fermi_level_per_eV_per_atom": 0.39, "unenhanced_sommerfeld_coefficient_mJ_per_K2_per_mol_of_atoms": 0.92, "density_g_per_cm3": 7.43, "volume_Å3_per_atom": 27.44, "magnetic_order": "none", "formation_energy_with_spin_orbit_eV_per_atom": -0.8, "band_gap_with_spin_orbit_eV": 0.0, "states_at_fermi_level_with_spin_orbit_per_eV_per_atom": 0.39, "dimensions_of_bonding": 3, "is_polar": true, "nearest_neighbours_Å": {"Pd–Sn": 2.61, "Sn–Sn": 2.9, "La–Sn": 3.35}, "neighbours": {"La1": "10 Sn (4 at 3.35, 4 at 3.37 and 2 at 3.59 Å)", "La2": "10 Sn (4 at 3.43, 4 at 3.65 and 2 at 3.75 Å) and 4 Pd at 3.53 Å", "Pd": "5 Sn (1 at 2.61, 2 at 2.67 and 2 at 2.69 Å) and 4 La at 3.53 Å", "Sn1 and Sn4": "2 Pd at 2.67 to 2.69 Å (116° apart), 4 Sn at 3.22 Å and 4 La at 3.35 to 3.65 Å", "Sn2": "1 Pd at 2.61 Å, 2 Sn at 2.90 Å and 6 La (4 at 3.43 and 2 at 3.59 Å)", "Sn3": "2 Sn at 2.90 Å (103° apart) and 6 La (4 at 3.37 and 2 at 3.75 Å)"}, "lowest_mixture_of_other_formulas": [{"formula": "LaPdSn2", "space_group": "Cmcm", "share_of_atoms": 0.49, "formation_energy_eV_per_atom": -0.85, "structure_is_from": "the Materials Project"}, {"formula": "La3Sn5", "space_group": "Fdd2", "share_of_atoms": 0.327, "formation_energy_eV_per_atom": -0.801, "structure_is_by_analogy": true}, {"formula": "La2PdSn6", "space_group": "Cmce", "share_of_atoms": 0.184, "formation_energy_eV_per_atom": -0.668, "structure_is_by_analogy": true}], "energy_above_that_mixture_meV_per_atom": 1}, "notes_on_the_results": {"notes": ["The crystal lies 7 meV per atom above another structure of this formula, one built by analogy in space group Pnma. That structure has a formation energy of −0.807 eV per atom and 27.1 Å³ per atom, and is listed with 28 atoms in its primitive cell. On its own mesh of k-points, that structure's gap is zero in r²SCAN.", "The relaxed crystal is itself among the listed phases, one built by analogy with a form of Nd₂PdSn₄.", "No lower state came from starting with parallel spins."]}, "run_times": {"relaxation_and_ground_state": ["r²SCAN single point, 5 runs (7 atoms): from 14 s (160 k-points, light settings) to 37 s (448 k-points) on 4 vCPUs (AMD EPYC), summing to 2.1 min.", "r²SCAN relaxation, 2 runs (7 atoms, 5 steps): 15 s (196 k-points) and 24 s (448 k-points) on 16 vCPUs (AMD EPYC).", "r²SCAN single point with band energies (7 atoms, 280 k-points, bands at 220 k-points): 18 s on 16 vCPUs (AMD EPYC).", "r²SCAN single point with density of states (7 atoms, 100 k-points, 800-point k-mesh for the density of states): 27 s on 4 vCPUs (AMD EPYC).", "r²SCAN+SOC single point with density of states (7 atoms, 100 k-points, 800-point k-mesh for the density of states): 48 s on 16 vCPUs (AMD EPYC).", "Together these used 38 vCPU-minutes."]}}